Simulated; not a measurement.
{"formula": "NiInGa", "space_group": "F-43m", "property": "orbital make-up of the electronic states", "method": {"name": "r²SCAN, with Löwdin's projections of the states", "program": "our DFT code", "known_error": "In our tests on 61 crystals, our DFT code and VASP agreed within 0.05 eV on a centre and 1 point on a share nine times in ten, but another choice of orbitals often changes a share by 10 to 60% of itself, and typically moves a centre by 0.1 eV, or by 0.3 for an early metal's d and 0.7 for a metal's p."}, "notes": ["Our DFT code projects the states on free atoms' orbitals, made orthogonal by Löwdin's method, and our own script averages over energy, so counts and shares are approximate.", "A shell's centre is the mean energy of the middle 80% of its filled states, over all its element's atoms, and its marks are the means around their 10% and 90% points. Its count includes its share of the bonds, so a formally empty shell has one too.", "Energies are from the Fermi level, and states are counted down to −12 eV, or −17 for In 5s, In 5p, Ga 4s and Ga 4p. A shell may have gaps between its marks, so its centre is a mean and needn't be a level. Weight in a distant band can pull a mark far out, and the centre too.", "Densities of states are of both spins, and are converged to about 5%, except beside narrow peaks and in dips. Those at the Fermi level are averaged over about 0.1 eV, so beside a steep edge they take in its tail.", "The rest of the states lies in shells that aren't named, such as most elements' outer s, or in no orbital, as between the atoms. Most metals' empty p shells aren't projected on, so their neighbours' counts and shares take in part of that weight.", "These states are calculated without spin–orbit coupling, which would split In 5p."], "values": {"filled_shells": {"Ni 3d": {"electrons_per_atom": 8.9, "centre_eV": -1.89, "lower_mark_eV": -3.0, "upper_mark_eV": -1.0}, "In 5s": {"electrons_per_atom": 1.1, "centre_eV": -5.87, "lower_mark_eV": -9.2, "upper_mark_eV": -2.3}, "In 5p": {"electrons_per_atom": 2.0, "centre_eV": -3.7, "lower_mark_eV": -8.3, "upper_mark_eV": -0.7}, "Ga 4s": {"electrons_per_atom": 1.2, "centre_eV": -6.38, "lower_mark_eV": -9.4, "upper_mark_eV": -2.5}, "Ga 4p": {"electrons_per_atom": 2.2, "centre_eV": -3.38, "lower_mark_eV": -7.6, "upper_mark_eV": -0.6}}, "states_at_the_fermi_level_per_eV_per_atom": 0.41, "mean_states_per_eV_per_atom_in_ranges_from_the_fermi_level": {"−1.5 to 0 eV": 0.63, "−0.3 to 0 eV": 0.45, "0 to 0.3 eV": 0.39, "0 to 1.5 eV": 0.32}, "shares_at_the_fermi_level_percent": {"Ni 3d": 35, "Ga 4p": 27, "In 5p": 23, "Ga 4s": 5, "In 5s": 4, "the rest": 6}, "states_at_the_fermi_level_per_eV_per_atom_of_its_element": {"Ni 3d": 0.43, "In 5s": 0.049, "In 5p": 0.29, "Ga 4s": 0.057, "Ga 4p": 0.34}}, "structure": {"cell": {"a": 5.915}, "sites": [["Ni", "4a", 0, 0, 0], ["In", "4c", 0.25, 0.25, 0.25], ["Ga", "4d", 0.75, 0.75, 0.75]], "relaxed_in": "r²SCAN", "starting_structure": "a calculated one from the Open Quantum Materials Database"}, "ground_state": {"method": "r²SCAN", "program": "our DFT code", "energy_above_hull_meV_per_atom": 102, "magnetic_order": "none"}, "notes_on_the_results": {"notes": ["Within 1.5 eV of the Fermi level the density of states, per eV and atom and averaged over about 0.1 eV, is highest (1.65) at the lower end of that range. Within 1.5 eV of the Fermi level it is lowest (0.27) at +1.05 eV."]}, "run_times": {"this_property": ["Our DFT code, r²SCAN single point with density of states (3 atoms, 10×10×10 k-mesh, 19×19×19 k-mesh for the density of states): 11 s on 4 vCPUs (AMD EPYC)."]}}